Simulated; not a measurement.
{"formula": "Sr4YTi3O12", "space_group": "Im-3m", "property": "plasma frequency and Fermi velocity", "method": {"name": "r²SCAN", "program": "The DFT code and BoltzTraP2 26.3.1", "known_error": "In our tests on 28 metals, its plasma frequencies missed the measured ones by 13% in the median and were mostly too high, most of all in the magnets Fe and FeSn, at 1.7 and 2.6 times the measured."}, "notes": ["BoltzTraP2 interpolated the bands from 47 irreducible k-points. The sums over the Fermi surface are at 300 K, without spin–orbit coupling. The plasma frequency is Drude's, unscreened. All electrons are taken to have one mean free path λ, which isn't calculated. Correlations that make electrons heavier are left out.", "These are the figures of the magnetic order that is given, and can change much with that order.", "The remaining notes are on the crystal's structure and ground state.", "Without a U, r²SCAN can turn an insulating oxide or halide with moments into a metal.", "r²SCAN can give a metal moments that are too large, or that the real one lacks, and can choose the wrong order."], "caution": "The crystal's structure or ground state is in some doubt; see the notes after the results.", "values": {"plasma_frequency_eV": 1.47, "rms_fermi_velocity_1e5_m_per_s": 1.95, "resistivity_times_mean_free_path_1e-16_ohm_m2": 45.6, "spin_polarisation_of_current_percent": -99}, "structure": {"cell": {"a": 8.044}, "sites": [["Sr", "8c", 0.25, 0.25, 0.25], ["Y", "2a", 0, 0, 0], ["Ti", "6b", 0, 0.5, 0.5], ["O", "12d", 0.25, 0, 0.5], ["O", "12e", 0.2674, 0, 0]], "relaxed_in": "r²SCAN", "starting_structure": "a calculated one from the Alexandria database"}, "ground_state": {"method": "r²SCAN", "program": "dft", "energy_above_hull_meV_per_atom": 99, "magnetic_order": "ferromagnetic", "kind_of_order_is_decided_in_this_method": false}, "notes_on_the_results": {"notes": ["The mean plasma frequency is 0.13 eV for the majority spin and 1.46 eV for the minority spin, which add in squares. In these sums the two spins have 0.01 and 0.27 states per eV and atom, with root-mean-square velocities of 0.82 and 1.99 × 10⁵ m/s. With one relaxation time, the current's spin polarisation is 99%, in favour of the minority spin.", "The remaining notes are on the crystal's structure and ground state.", "The magnetic order is undecided, since the lowest states are too close to rank with confidence.", "The ground state's Fermi level lies about 0.2 eV below a gap of about 2.7 eV, with 1 hole between them for every 20 atoms. A functional without exact exchange, or a high symmetry, can spread out a carrier that the real crystal traps."]}, "run_times": {"this_property": ["r²SCAN single point with band energies, 3 runs (20 atoms, 7×7×7 k-mesh, spin-polarised): from 12 s (bands at 20 k-points) to 1.7 min (bands at 320 k-points) on 16 vCPUs (Intel Xeon), summing to 2.5 min.", "BoltzTraP2, band interpolation and Boltzmann transport, 2 runs (20 atoms): 3 s (13 bands, 20 irreducible k-points) and 3 s (15 bands, 47 irreducible k-points) on 4 vCPUs (AMD EPYC).", "Together these used 40 vCPU-minutes."]}}